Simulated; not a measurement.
{"formula": "UAs2", "space_group": "P4/nmm", "property": "relaxed structure and ground state", "method": {"name": "PBE", "program": "VASP 6.6.1", "in_general": "The crystal is relaxed with density functional theory in VASP, a plane-wave PAW code, using PBE, a GGA functional, with spin. DFT starts from a learned potential's guess (PET-MAD or PET-OMat) where that lies near the starting structure, and from the starting structure too where the guess goes far. A few collinear magnetic orders are tried wherever a moment survives, and the relaxation keeps the starting symmetry unless such an order lowers it. All this is at 0 K, for perfectly ordered crystals, without zero-point energy, spin–orbit coupling, a Hubbard U or long-range dispersion forces. VASP gives the energies, forces and stresses, and our own optimiser moves the atoms and the cell, with the stress corrected for the finite cutoff.", "caveats": ["The moments on uranium are the spins alone, without the orbital moment, which opposes the spin and is usually as large or larger. The real moments on uranium, and their order, may be quite different, and in many such metals they vanish.", "Spin–orbit coupling, which is left out, splits the 5f bands of uranium, and DFT can miss strong correlation in them, so the real states at the Fermi level may be quite different."]}, "notes": ["The moments on uranium are the spins alone, without the orbital moment, which opposes the spin and is usually as large or larger. The real moments on uranium, and their order, may be quite different, and in many such metals they vanish.", "Uranium has no stable isotope, so this crystal is radioactive."], "structure": {"origin_choice": 2, "cell": {"a": 3.965, "c": 8.076}, "sites": [["U", "2c", 0.25, 0.25, 0.2838], ["As", "2a", 0.75, 0.25, 0], ["As", "2c", 0.25, 0.25, 0.6433]], "relaxed_in": "PBE", "starting_structure": "a measured one from the Crystallography Open Database", "before_relaxation": {"space_group": "P4/nmm", "origin_choice": 2, "cell": {"a": 3.954, "c": 8.116}, "sites": [["U", "2c", 0.25, 0.25, 0.2827], ["As", "2a", 0.75, 0.25, 0], ["As", "2c", 0.25, 0.25, 0.641]]}}, "values": {"volume_Å3_per_atom": 21.16, "density_g_per_cm3": 10.15, "formation_energy_eV_per_atom": -0.666, "band_gap_eV": 0.0, "magnetic_order": "antiferromagnetic", "net_spin_moment_μB_per_formula_unit": 0.0, "largest_atomic_spin_moment_μB": 1.46}, "measured": ["Measured at an unlisted temperature: a = 3.954 Å and c = 8.116 Å (Journal de Physique (Paris) 26, 561, 1965; COD 1541347). The relaxed volume is 0.1% larger. In the measured cell, the relaxed fractional coordinates put every atom within 0.02 Å of its measured place."], "notes_on_the_results": {"notes": ["Relaxed UAs₂: space group P4/nmm, 6 atoms in the primitive cell, 21.16 Å³ per atom, 10.15 g/cm³", "Neighbours: U has 9 As (4 at 2.86, 1 at 2.90 and 4 at 3.03 Å). As1 has 4 As at 2.80 Å and 4 U at 3.03 Å. As2 has 5 U (4 at 2.86 and 1 at 2.90 Å). The shortest U–U distance is 3.96 Å.", "Formation energy: −0.666 eV per atom, from α-U (space group Cmcm) and grey As (space group R-3m).", "Magnetism: undecided, since the lowest states are too close to rank with confidence. One has a net moment of 1.6 μB per formula unit, and the results here are for another, which is antiferromagnetic, with no net moment. Spins are parallel out to 4.48 Å, and opposed in all of the U–U pairs at 5.37 Å and in none at 5.61 Å. The spins form (001) layers 3.5 to 4.6 Å apart, two up and two down. The moments within atomic spheres, whose radii are about 0.4 of each atom's shortest bond and so grow with it, are U ±1.46, As2 ±0.08 μB.", "This is the lowest state found from seven collinear starts. On the structure relaxed from parallel spins, rougher runs with fewer k-points give the states these energies in meV per U, by the share of U–U pairs that are opposed: this order (none at 3.96 Å, none at 4.49 Å and all at 5.38 Å), −2.2; parallel, 0; none at 3.96 Å, all at 4.49 Å and none at 5.38 Å, +12.1; none at 3.96 Å, all at 4.49 Å and all at 5.38 Å, +12.8; all at 3.96 Å, half at 4.49 Å and half at 5.38 Å, +45. With each relaxed and with the full k-points, this state lies 3.3 meV per U below parallel spins. The list leaves out further states, from +46 up.", "Band gap (PBE): none, so it is a metal. The density of states at the Fermi level, averaged over about 0.1 eV, is 1.67 per eV per atom. Spin–orbit coupling, which is left out, splits the 5f bands of uranium, and DFT can miss strong correlation in them, so the real states at the Fermi level may be quite different."]}, "run_times": {"this_calculation": ["VASP, PBE single point, 12 runs: from 18 s (6 atoms, 192 k-points, light settings) to 4.1 min (12 atoms, 196 k-points, spin-polarised) on 16 vCPUs, summing to 18 min.", "The learned potential PET-OMat, finite-difference Hessian to precondition DFT's relaxation, 4 runs: from 8 s to 13 s (both of those: 6 atoms) on 4 vCPUs (AMD EPYC), summing to 39 s.", "VASP, PBE relaxation, 4 runs (spin-polarised): from 91 s (6 atoms, 192 k-points, 2 steps) to 12 min (12 atoms, 84 k-points, 3 steps) on 16 vCPUs (AMD EPYC), summing to 20 min.", "VASP, PBE single point with band energies (12 atoms, 196 k-points, bands at 75 k-points, spin-polarised): 9.6 min on 16 vCPUs (AMD EPYC).", "Together these used 13 vCPU-hours."]}}